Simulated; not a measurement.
{"formula": "Ba3NiNb2O9", "space_group": "P-3m1", "property": "effective masses", "method": {"name": "r²SCAN+U without spin–orbit coupling or phonons, as the bare bands' conductivity masses, averaged over each edge's carriers at 300 K", "program": "The DFT code and BoltzTraP2 26.3.1", "known_error": "We have no test on magnets, whose masses depend strongly on the functional and the U."}, "notes": ["A carrier's mass is the harmonic mean over directions.", "The distance to the next band is the least at one k-point, among the states within 0.1 eV of the edge.", "The masses are averaged over magnetic domains.", "The moments are held in their order, which a real crystal may have lost at 300 K. Another order, even of nearly the same energy, can halve or double a heavy mass.", "These masses can depend strongly on the U, and with the same U two codes differed by a quarter in one of our tests. Real carriers in such a crystal may hop as small polarons, which are left out.", "The remaining notes are on the crystal's structure and ground state.", "In our tests on oxides of divalent Mn or Ni, the gap in r²SCAN with a U was mostly too narrow, by up to 1.8 eV.", "r²SCAN+U can choose the wrong magnetic order, or give one to a crystal that really has none."], "values": {"electron_mass_mₑ": 1.4, "electron_masses_by_direction_mₑ": {"in the ab plane": 1.2, "along c": 2.4}, "electron_density_of_states_mass_mₑ": 1.4, "effective_density_of_conduction_states_at_300_K_per_cm3": 4.2e+19, "distance_to_the_next_conduction_band_of_its_spin_eV": 0.05, "hole_mass_mₑ": 1.3, "hole_masses_by_direction_mₑ": {"in the ab plane": 1.2, "along c": 1.3}, "hole_density_of_states_mass_mₑ": 4.4, "effective_density_of_valence_states_at_300_K_per_cm3": 2.3e+20, "distance_to_the_next_valence_band_of_its_spin_eV": 0.01}, "structure": {"cell": {"a": 5.767, "c": 7.084}, "sites": [["Ba", "1a", 0, 0, 0], ["Ba", "2d", "1/3", "2/3", 0.3356], ["Ni", "1b", 0, 0, 0.5], ["Nb", "2d", "1/3", "2/3", 0.8214], ["O", "3e", 0.5, 0, 0], ["O", "6i", 0.1714, 0.8286, 0.6741]], "relaxed_in": "r²SCAN+U (U = 2.4 eV on Ni)", "starting_structure": "a calculated one from the Open Quantum Materials Database"}, "ground_state": {"method": "r²SCAN+U", "program": "dft", "energy_above_hull_meV_per_atom": 0, "magnetic_order": "antiferromagnetic"}, "notes_on_the_results": {"notes": ["The magnetic cell is twice as large as the crystal's primitive cell. That folds the bands, so the next band can be the same one, brought from another wavevector."]}, "run_times": {"this_property": ["r²SCAN+U single point with band energies, 6 runs (30 atoms, 144 k-points, spin-polarised): from 30 s (bands at 8 k-points) to 2.0 min (bands at 320 k-points) on 16 vCPUs (AMD EPYC), summing to 8.7 min.", "BoltzTraP2, band interpolation and Boltzmann transport (30 atoms, 28 bands, 558 irreducible k-points): 32 s on 4 vCPUs (Intel Xeon).", "Together these used 2.3 vCPU-hours."]}}